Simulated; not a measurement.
{"material": "amorphous SiO₂/largely crystalline HfO₂ with an oxide layer of 75% Sr and 25% Mg", "family": "dipole layers between amorphous silica and largely crystalline hafnia", "design": {"dopant": "Mg", "codopant": "Sr", "share": 75}, "added_cations_1e14_per_cm2": {"Mg": 1.81, "Sr": 5.44}, "method": "Learned potentials made this structure. NEP89 quenched the two films, and PET-MAD relaxed them, and then, with every mass set to 25 u, melted the middle of the stack at 5000 K, held it at 3200 K for 4.5 ps, cooled it to 1400 K in 9 ps and then to 100 K, and relaxed it. r²SCAN at 500 eV (PAW, Γ point, dipole correction) then relaxed it for up to 12 steps, towards 0.12 eV/Å. Atoms tagged 0 stayed where the potentials put them, and those tagged 2 moved as one body. The undoped stacks' and crystalline oxides' values were calculated beforehand in the DFT code, with the same PAW files. A threshold shift is the vacuum step of a blank, which is the same stack with a layer of HfO₂, less this stack's.", "check_against_measurements": "This method missed its check: for six elements, differences between mean shifts were 0.32 V off, where 0.25 was allowed and predicting no change gives 0.44. That supports a large change's direction, and not its size. The other quantities are unchecked. Measured with Sr alone, in other stacks: the most negative of five caps of unknown dose (Kirsch et al., Applied Physics Letters, 2008), whose shifts were 0.25 to 0.6 V in size (Sivasubramani et al., VLSI Symposium 2007).", "limits": "There is no silicon channel, gate metal or fixed charge, and the layer was put at the interface by hand. The potentials have no explicit long-range electrostatics. PET-MAD's energies favour large dipoles more than r²SCAN's do, so it probably exaggerates differences between layers. The slab's free faces can set its gap. The melt's height is fixed by an assumed volume for each oxide, which the added thickness mostly repeats.", "note": "This is one small glass. Its step scatters from glass to glass by 0.6 to 1.2 V, depending on the layer, so only the mean of many is a prediction. A state's shares are as the DFT code divides it among the atoms, and another division would give other shares.", "zero_of_the_shifts": "The blank only adds HfO₂ to HfO₂, which should shift nothing, yet its vacuum step lies 0.26 ± 0.05 V from that of the stack with no layer, for an unknown cause. So the zero of these shifts is unsure by about that much, and those from the blank were mostly more negative than the measured ones.", "threshold_shift_of_all_cells_V": {"mean": -1.016, "standard_error": 0.078, "cells": 127, "mean_from_the_stack_with_no_layer": -0.744}, "r2SCAN": {"vacuum_step_hafnia_less_silica_eV": -0.405, "slab_gap_eV": 4.382, "highest_filled_state_shares": {"O": 0.95, "Si": 0.0, "Hf": 0.04, "Sr": 0.0, "Mg": 0.0}, "lowest_empty_state_shares": {"O": 0.68, "Si": 0.15, "Hf": 0.05, "Sr": 0.11, "Mg": 0.01}, "threshold_shift_V": -1.166, "largest_force_left_eV_per_angstrom": 0.062, "dopants": {"Mg": {"effective_coordination_number": 4.65, "oxygen_bond_angstrom": 2.048, "share_of_its_oxygens_on_Si": 0.36, "share_of_its_oxygens_on_Hf": 0.64}, "Sr": {"effective_coordination_number": 4.96, "oxygen_bond_angstrom": 2.522, "share_of_its_oxygens_on_Si": 0.42, "share_of_its_oxygens_on_Hf": 0.58}}, "Si_O_Si_bridges": 44, "oxygens_on_one_Si": 8, "O_O_bonds": 0}, "structure_from_the_learned_potentials": {"cell_angstrom": [10.5, 10.5, 29.0], "elements": "O Si Si O O Si Si O O Si O O O O O O Si Si O O O O O Si O O O O O Si O O Si Si Si O O O O O Si O Si O O Si O Si O O O O O O Si Si Si O Si O Si O O O O O Si Si Si O O O O O O O Hf O O Hf Hf O Hf O Hf O O Hf O O O Hf O O Hf O Hf O O Hf O O O O Hf O O O Hf Hf O O O Hf O Hf O Hf O O O Hf O Hf O Hf O O O Hf O O Hf O O Hf O Hf O O O Hf O O O Sr Sr O O Mg O O Sr O Mg Sr Sr Sr O O", "tags": "0111011010010010000011001111000001011000110100110100011000110100110110001221211212112121121222211112112222122112222121112112211212111221221121221111111111111111", "positions_angstrom": [[3.617, 1.126, 7.582], [9.34, 0.402, 14.783], [7.736, 0.535, 12.128], [8.174, 0.705, 10.577], [2.63, 7.328, 5.756], [7.01, 6.021, 11.799], [1.459, 1.639, 11.094], [6.095, 4.151, 5.992], [4.865, 8.337, 11.422], [1.507, 3.139, 6.378], [9.418, 0.23, 6.209], [1.957, 8.257, 10.202], [2.141, 4.634, 6.139], [0.182, 6.115, 6.201], [6.089, 2.984, 10.393], [10.441, 2.784, 6.046], [6.279, 2.517, 6.183], [1.749, 6.162, 6.532], [7.219, 9.412, 7.061], [8.988, 1.961, 8.132], [2.574, 9.415, 14.092], [8.928, 0.267, 13.167], [2.459, 2.173, 5.482], [8.832, 9.543, 7.162], [6.943, 4.53, 12.444], [0.53, 8.61, 12.429], [2.469, 6.876, 12.431], [0.412, 6.298, 10.988], [9.32, 8.074, 6.766], [2.61, 7.685, 8.851], [4.846, 8.746, 6.522], [6.202, 2.205, 7.782], [6.778, 5.261, 6.983], [5.805, 8.534, 12.767], [9.443, 6.507, 7.137], [0.161, 1.239, 10.197], [7.223, 2.011, 12.589], [1.699, 2.822, 7.973], [9.465, 6.393, 8.769], [7.808, 2.2, 5.731], [1.331, 7.508, 11.521], [5.76, 6.064, 10.741], [3.26, 8.761, 6.299], [9.429, 4.176, 10.568], [5.09, 1.649, 5.466], [9.194, 1.832, 6.508], [2.761, 1.622, 10.075], [1.205, 9.775, 13.355], [9.324, 9.931, 8.661], [8.354, 6.483, 11.096], [3.969, 6.852, 9.165], [2.619, 8.9, 7.777], [6.53, 4.688, 8.483], [1.464, 3.037, 11.858], [6.175, 3.108, 12.014], [3.077, 2.262, 8.609], [6.088, 8.315, 7.428], [6.265, 6.781, 6.938], [9.553, 5.705, 10.257], [9.679, 1.95, 15.035], [3.602, 1.123, 5.951], [4.737, 2.89, 12.643], [8.343, 5.433, 6.638], [1.749, 6.509, 8.139], [6.597, 9.917, 12.416], [6.745, 7.175, 12.918], [5.746, 3.326, 8.86], [9.295, 0.9, 9.385], [5.163, 7.441, 10.106], [5.972, 8.356, 9.061], [3.092, 10.142, 5.449], [4.138, 3.494, 8.709], [0.23, 10.011, 14.656], [0.346, 8.022, 21.528], [0.395, 9.773, 23.483], [1.54, 6.216, 19.842], [1.761, 9.772, 22.008], [6.612, 8.055, 17.742], [8.373, 10.142, 15.839], [7.01, 2.765, 22.026], [2.801, 6.335, 18.052], [5.598, 1.02, 21.538], [0.221, 4.394, 19.295], [3.998, 4.717, 17.26], [9.601, 4.516, 23.118], [1.538, 4.537, 17.68], [8.453, 9.769, 23.548], [5.45, 4.577, 19.429], [1.616, 2.81, 19.823], [8.121, 4.515, 21.74], [6.707, 1.159, 17.832], [7.009, 6.266, 22.026], [3.196, 9.77, 23.542], [8.455, 6.269, 23.548], [1.76, 2.771, 22.005], [9.14, 0.763, 18.396], [5.268, 8.093, 19.362], [2.73, 2.73, 15.74], [9.563, 3.785, 17.59], [7.013, 9.767, 22.022], [1.081, 9.78, 19.735], [4.202, 9.792, 19.561], [5.639, 2.765, 23.499], [5.594, 4.515, 21.54], [1.759, 6.272, 22.008], [2.876, 8.022, 21.724], [9.073, 8.389, 18.403], [8.124, 8.017, 21.735], [9.6, 8.018, 23.118], [8.077, 2.675, 18.414], [1.211, 7.714, 17.77], [5.595, 8.011, 21.539], [8.454, 2.765, 23.551], [9.602, 1.018, 23.117], [5.64, 6.264, 23.499], [2.922, 2.77, 17.872], [0.344, 4.52, 21.526], [7.777, 9.861, 17.808], [1.238, 1.543, 17.649], [6.771, 9.793, 19.75], [0.397, 2.771, 23.484], [5.276, 1.0, 19.328], [6.75, 2.766, 19.942], [4.343, 4.519, 23.12], [5.639, 9.768, 23.489], [2.736, 4.748, 15.377], [4.22, 6.19, 19.565], [2.878, 1.019, 21.722], [9.502, 2.803, 19.879], [4.343, 8.018, 23.12], [4.06, 7.856, 17.699], [6.727, 6.37, 19.889], [0.3, 1.181, 19.411], [2.874, 4.524, 21.724], [0.396, 6.269, 23.484], [0.198, 7.865, 19.436], [0.349, 1.025, 21.526], [4.344, 1.018, 23.119], [4.044, 1.139, 17.658], [6.948, 4.539, 18.042], [8.126, 1.018, 21.731], [7.958, 6.448, 18.161], [3.197, 2.77, 23.535], [3.197, 6.272, 23.539], [5.027, 8.512, 14.151], [3.268, 4.694, 11.765], [9.833, 3.513, 12.894], [9.549, 6.06, 19.328], [2.507, 6.693, 15.851], [3.262, 7.525, 14.101], [8.245, 6.413, 16.239], [4.017, 5.397, 14.07], [2.595, 9.762, 17.535], [0.785, 4.593, 14.817], [0.315, 3.068, 16.204], [0.008, 6.922, 15.685], [3.679, 1.23, 14.075], [5.856, 6.643, 15.635], [4.282, 2.919, 19.428], [1.587, 0.555, 12.367]]}, "structure_after_r2SCAN": {"cell_angstrom": [10.5, 10.5, 29.0], "elements": "O Si Si O O Si Si O O Si O O O O O O Si Si O O O O O Si O O O O O Si O O Si Si Si O O O O O Si O Si O O Si O Si O O O O O O Si Si Si O Si O Si O O O O O Si Si Si O O O O O O O Hf O O Hf Hf O Hf O Hf O O Hf O O O Hf O O Hf O Hf O O Hf O O O O Hf O O O Hf Hf O O O Hf O Hf O Hf O O O Hf O Hf O Hf O O O Hf O O Hf O O Hf O Hf O O O Hf O O O Sr Sr O O Mg O O Sr O Mg Sr Sr Sr O O", "tags": "0111011010010010000011001111000001011000110100110100011000110100110110001221211212112121121222211112112222122112222121112112211212111221221121221111111111111111", "positions_angstrom": [[3.617, 1.126, 7.582], [9.389, 0.573, 14.473], [7.802, 0.552, 11.988], [8.106, 0.822, 10.436], [2.63, 7.328, 5.756], [7.008, 5.958, 11.753], [1.473, 1.641, 11.03], [6.095, 4.151, 5.992], [4.919, 8.346, 11.402], [1.507, 3.139, 6.378], [9.418, 0.23, 6.209], [1.897, 8.291, 10.156], [2.141, 4.634, 6.139], [0.182, 6.115, 6.201], [6.062, 2.978, 10.39], [10.441, 2.784, 6.046], [6.279, 2.517, 6.183], [1.749, 6.162, 6.532], [7.219, 9.412, 7.061], [8.988, 1.961, 8.132], [2.691, 9.605, 14.116], [9.156, 0.416, 12.831], [2.459, 2.173, 5.482], [8.832, 9.543, 7.162], [6.966, 4.47, 12.403], [0.674, 8.574, 12.566], [2.6, 6.888, 12.263], [0.389, 6.331, 11.024], [9.32, 8.074, 6.766], [2.61, 7.685, 8.851], [4.846, 8.746, 6.522], [6.202, 2.205, 7.782], [6.778, 5.261, 6.983], [5.924, 8.537, 12.699], [9.443, 6.507, 7.137], [0.182, 1.217, 10.13], [7.13, 1.912, 12.58], [1.699, 2.822, 7.973], [9.465, 6.393, 8.769], [7.808, 2.2, 5.731], [1.368, 7.522, 11.501], [5.771, 6.037, 10.691], [3.26, 8.761, 6.299], [9.488, 4.154, 10.393], [5.09, 1.649, 5.466], [9.194, 1.832, 6.508], [2.799, 1.6, 10.047], [1.332, 9.898, 13.329], [9.324, 9.931, 8.661], [8.371, 6.407, 11.089], [3.969, 6.852, 9.165], [2.619, 8.9, 7.777], [6.53, 4.688, 8.483], [1.438, 3.071, 11.707], [6.14, 3.064, 12.014], [3.077, 2.262, 8.609], [6.088, 8.315, 7.428], [6.265, 6.781, 6.938], [9.584, 5.698, 10.225], [9.634, 2.126, 14.739], [3.602, 1.123, 5.951], [4.711, 2.898, 12.655], [8.343, 5.433, 6.638], [1.749, 6.509, 8.139], [6.84, 9.796, 12.28], [6.765, 7.119, 12.862], [5.746, 3.326, 8.86], [9.31, 0.912, 9.349], [5.173, 7.429, 10.1], [5.972, 8.356, 9.061], [3.092, 10.142, 5.449], [4.138, 3.494, 8.709], [0.295, 10.206, 14.564], [0.248, 8.304, 20.926], [0.296, 10.055, 22.881], [1.438, 6.488, 19.258], [1.662, 10.053, 21.406], [6.496, 8.292, 17.181], [8.253, 10.315, 15.313], [6.911, 3.046, 21.424], [2.692, 6.593, 17.533], [5.5, 1.301, 20.936], [0.104, 4.665, 18.725], [3.968, 4.905, 16.87], [9.503, 4.797, 22.516], [1.477, 4.745, 17.123], [8.355, 10.051, 22.946], [5.332, 4.84, 18.802], [1.501, 3.076, 19.245], [8.022, 4.796, 21.138], [6.579, 1.425, 17.174], [6.911, 6.547, 21.424], [3.098, 10.051, 22.94], [8.357, 6.551, 22.946], [1.662, 3.052, 21.403], [8.999, 1.027, 17.817], [5.142, 8.352, 18.788], [2.657, 2.924, 15.324], [9.474, 4.079, 17.026], [6.914, 10.048, 21.42], [0.962, 10.046, 19.128], [4.102, 10.076, 18.987], [5.541, 3.047, 22.897], [5.495, 4.796, 20.938], [1.661, 6.553, 21.406], [2.777, 8.304, 21.122], [8.942, 8.68, 17.903], [8.025, 8.298, 21.133], [9.501, 8.299, 22.516], [7.979, 2.946, 17.794], [1.063, 7.94, 17.173], [5.497, 8.292, 20.937], [8.356, 3.046, 22.95], [9.503, 1.3, 22.515], [5.542, 6.545, 22.897], [2.813, 3.003, 17.44], [0.245, 4.802, 20.924], [7.637, 10.102, 17.262], [1.128, 1.78, 17.126], [6.663, 10.098, 19.163], [0.298, 3.052, 22.882], [5.193, 1.246, 18.752], [6.67, 3.057, 19.31], [4.244, 4.8, 22.518], [5.54, 10.049, 22.887], [2.682, 4.892, 14.933], [4.124, 6.466, 19.034], [2.779, 1.301, 21.12], [9.381, 3.082, 19.284], [4.244, 8.3, 22.518], [3.885, 8.145, 17.193], [6.627, 6.604, 19.291], [0.148, 1.434, 18.84], [2.775, 4.805, 21.122], [0.297, 6.551, 22.882], [0.094, 8.136, 18.853], [0.25, 1.306, 20.924], [4.245, 1.299, 22.517], [3.951, 1.376, 17.037], [6.817, 4.843, 17.375], [8.028, 1.299, 21.13], [7.902, 6.761, 17.626], [3.098, 3.052, 22.933], [3.098, 6.554, 22.937], [5.14, 8.614, 14.065], [3.278, 4.634, 11.558], [9.822, 3.602, 12.701], [9.456, 6.335, 18.801], [2.452, 6.82, 15.406], [3.371, 7.706, 13.898], [8.283, 6.632, 15.728], [4.14, 5.452, 13.773], [2.383, 9.997, 16.934], [0.757, 4.772, 14.32], [0.322, 3.279, 15.781], [-0.027, 7.124, 15.028], [4.193, 1.285, 14.468], [5.892, 6.39, 15.258], [4.197, 3.116, 18.928], [1.626, 0.533, 12.22]]}, "run_times": ["melt and quench of 2 cells with the learned potential PET-MAD, 64 runs (160 atoms): 2,063 to 6,401 s each on 4 vCPUs (AMD EPYC, Intel Xeon).", "r²SCAN relaxation, 127 runs (160 atoms): 87 to 799 s each on 16 vCPUs (AMD EPYC, Intel Xeon).", "HSE06 single point, 4 runs (160 atoms): 402 to 529 s each on 16 vCPUs (AMD EPYC)."]}